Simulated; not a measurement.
{"formula": "Ca2V3O8", "space_group": "C2/m", "property": "electric field gradients and quadrupole couplings", "method": {"name": "r²SCAN+U (U = 1 eV on V)", "program": "dft", "known_error": "In our tests on 74 crystals, none a known magnet or with a U, 83 quadrupole couplings lay typically 10% from the measured ones, but small ones can be far off, and in four salts with nearly degenerate d orbitals Fe's Mössbauer splittings were mostly 1.6 to 3 times too large."}, "notes": ["The gradients are for atoms at rest. Vzz is the tensor's principal value of largest size. A coupling is the size of eQVzz/h, for the isotope's tabulated quadrupole moment Q (Stone, IAEA, INDC(NDS)-0833, 2021). A site's number counts its element's sites in the structure's order.", "The gradients are those of the magnetic state, whose order, uneven filling of the orbitals or slight distortion can give a site a gradient or an asymmetry that the structure's symmetry forbids. Where it makes a site's atoms differ, the largest is given. An NQR line leaves out the hyperfine field of that order, which would split it.", "The remaining notes are on the crystal's structure and ground state.", "r²SCAN+U can choose the wrong magnetic order, or give one to a crystal that really has none.", "A U can give moments to a compound with one d electron that really has none, as it does the metal SrVO₃, and VO₂, whose ions really pair."], "caution": "The crystal's structure or ground state is in some doubt; see the notes after the results.", "values": {"sites": {"Ca": {"Vzz_1e21_V_per_m2": -2.76, "asymmetry": 0.05, "isotope": "43Ca", "quadrupole_coupling_size_MHz": 2.72, "highest_NQR_line_MHz": 0.584}, "V1": {"Vzz_1e21_V_per_m2": -2.21, "asymmetry": 0.44, "Vzz_axis": "at 57° to its shortest bond (to O)", "isotope": "51V", "quadrupole_coupling_size_MHz": 2.78, "highest_NQR_line_MHz": 0.584}, "V2": {"Vzz_1e21_V_per_m2": -2.07, "asymmetry": 0.23, "Vzz_axis": "along b", "isotope": "51V", "quadrupole_coupling_size_MHz": 2.6, "highest_NQR_line_MHz": 0.555}, "O1": {"Vzz_1e21_V_per_m2": 3.05, "asymmetry": 0.62, "isotope": "17O", "quadrupole_coupling_size_MHz": 1.89, "highest_NQR_line_MHz": 0.533}, "O2": {"Vzz_1e21_V_per_m2": 2.07, "asymmetry": 0.27, "isotope": "17O", "quadrupole_coupling_size_MHz": 1.28, "highest_NQR_line_MHz": 0.379}, "O3": {"Vzz_1e21_V_per_m2": -2.87, "asymmetry": 0.35, "isotope": "17O", "quadrupole_coupling_size_MHz": 1.77, "highest_NQR_line_MHz": 0.52}}}, "structure": {"cell": {"a": 11.136, "b": 6.189, "c": 4.872, "beta": 111.26}, "sites": [["Ca", "4i", 0.2758, 0, 0.8403], ["V", "2a", 0, 0, 0], ["V", "4h", 0, 0.2707, 0.5], ["O", "4i", 0.0996, 0, 0.3934], ["O", "4i", 0.3975, 0, 0.5455], ["O", "8j", 0.1039, 0.2183, 0.8866]], "relaxed_in": "r²SCAN+U (U = 1 eV on V)", "starting_structure": "a calculated one from the Materials Project"}, "ground_state": {"method": "r²SCAN+U", "program": "dft", "energy_above_hull_meV_per_atom": 23, "magnetic_order": "ferromagnetic", "kind_of_order_is_decided_in_this_method": false}, "notes_on_the_results": {"notes": ["By Löwdin's projections, V1's d orbitals hold 3.15 electrons, and dxy + dx²−y² − (dxz + dyz)/2 − dz² is −0.08, with z along the axis of Vzz; V2's d orbitals hold 3.19 electrons, and dxy + dx²−y² − (dxz + dyz)/2 − dz² is −0.24, with z along the axis of Vzz. These counts move charge from anions to cations, so they compare only between sites with like neighbours, and to about 0.03 electron. A positive imbalance makes Vzz more positive, but uneven p orbitals, which aren't counted, often outweigh it.", "The remaining notes are on the crystal's structure and ground state.", "The magnetic order is undecided, since the lowest states are too close to rank with confidence.", "The gap depends on the order: in r²SCAN+U and on the same k-points, another state, with opposed spins and no net moment, has a gap that is 0.08 eV wider.", "The electrons with a U may settle in several states, and this is the lowest that a search found in this cell."]}, "run_times": {"this_property": ["r²SCAN+U single point with electric field gradients (13 atoms, 256 k-points, spin-polarised): 17 s on 16 vCPUs (AMD EPYC).", "r²SCAN+U single point (13 atoms, 256 k-points, spin-polarised): 28 s on 16 vCPUs (AMD EPYC).", "Together these used 12 vCPU-minutes."]}}